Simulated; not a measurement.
{"formula": "SrCaNF", "space_group": "R3m", "property": "second-order optical susceptibility", "method": {"name": "r²SCAN perturbation theory to third order, for the electrons at low frequency with the ions held", "program": "The DFT code, with our own scripts for the figures over directions", "known_error": "In our tests on 17 crystals with gaps over 1.5 eV in r²SCAN, a main entry was typically 15% from the one measured with infrared light and at worst 3 times it, in NaNO₂, and small entries were far rougher."}, "notes": ["The response has local fields but no excitons, and keeps r²SCAN's own gap, which is about 2.1 eV on its k-mesh, though a mesh can miss the band edges.", "d is half of χ⁽²⁾, in Voigt's notation with x along a and z along c. Symmetry, and Kleinman's at low frequency, gives the entries that aren't listed, and all change sign in the inverted crystal.", "A powder's d is Kurtz and Perry's root mean square over orientations, which ignores phase matching. The largest d is a size, without its sign.", "Miller's ratio is the powder's d over the cube of the mean linear susceptibility.", "The remaining notes are on the crystal's structure and ground state.", "The gap in r²SCAN is typically 20 to 30% too narrow, by our tests."], "structure": {"cell": {"a": 3.575, "c": 18.539}, "sites": [["Sr", "3a", 0, 0, 0], ["Ca", "3a", 0, 0, 0.1896], ["N", "3a", 0, 0, 0.5899], ["F", "3a", 0, 0, 0.7687]], "relaxed_in": "r²SCAN", "starting_structure": "a calculated one from the Alexandria database"}, "values": {"powder_d_pm_per_V": 18.3, "largest_d_with_pump_and_harmonic_polarised_alike_pm_per_V": 27.2, "light_polarised_for_that_d": "at θ = 63° from z and φ = −30° from x", "d_pm_per_V": {"d31": -15.4, "d22": -15.0, "d33": 0.51}, "refractive_indices_for_light_polarised": {"across c": 2.151, "along c": 1.882}, "miller_ratio_pm_per_V": 0.525}, "ground_state": {"method": "r²SCAN", "program": "dft", "energy_above_hull_meV_per_atom": 72, "magnetic_order": "none"}, "run_times": {"this_property": ["r²SCAN DFPT Raman tensors and χ⁽²⁾ with their ground state (4 atoms, 7×7×7 k-mesh, further k-points of its own for the field's response): 27 s on 16 vCPUs (Intel Xeon)."]}}